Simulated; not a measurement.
{"formula": "BaNiO2", "space_group": "Cmcm", "property": "point defect", "of": {"defect": "Cl on O's site"}, "method": {"name": "DD-RSH-CAM supercell at one k-point, with the atoms held where r²SCAN left them after a search in PBEsol, and corrected for its size", "program": "VASP 6.6.1, with our DFT code for the band gap and the permittivities, and pydefect 0.10.1 for the correction", "known_error": "Seventeen donors' levels were 0.19 eV from measured ones on average, but the six deeper than 0.1 eV were 0.4 off and the worst 1.7."}, "notes": ["Charges from +1 to −1 were calculated, in a supercell of 48 atoms whose images lie 9.5 Å apart. There, at one mean-value k-point, away from Γ, VASP relaxed ten defect structures with PBEsol, and then, with r²SCAN, the best at each charge that the defect held. A relaxation stops, often at its first step in the second functional, once it is predicted to gain under 4 meV more in the first or 8 meV in the second, and that gain is counted. One that runs out of steps may have up to 50 meV left. The size correction (after Kumagai and Oba) uses a static permittivity of 11 to 74 by axis.", "VASP then ran DD-RSH-CAM on three of the defect's structures and on the perfect cell, with the atoms held. Those are the states that were stable in r²SCAN or might become so, and the hybrid hasn't tested any other charge. The valence-band top is the perfect cell's highest level, moved by r²SCAN's step from its k-point to the true top, and the gap of 4.6 eV is DD-RSH-CAM's by our DFT code. DD-RSH-CAM's share of exact exchange falls from 100% at short range to 19% at long range, which is the inverse of the crystal's electronic permittivity, and is half way between at 0.4 Å. Where a band edge is made of d levels whose shell isn't full, DD-RSH-CAM's gap can be far too wide: by 1 to 3 eV in the monoxides from MnO to NiO (Liu et al., 2020, J. Phys.: Condens. Matter 32, 015502). In our tests it is 0.7 eV too wide in TiO₂, whose shell is empty, and in LiCoO₂, whose cobalt has no moment, it is 6.5 eV where HSE06 gives 4.2.", "Only the nearest neighbours are listed, so longer bonds may be left out. The host's Ni may turn high-spin beside a defect, which wasn't sought, so lower states may have been missed."], "caution": "Some of these results are doubtful; see the notes after them.", "values": {"host_band_gap_eV": 4.56, "stable_charges": [1, 0], "transition_levels": [{"charges": "+1/0", "above_valence_band_eV": 1.54, "below_conduction_band_eV": 3.03}]}, "structure": {"cell": {"a": 5.707, "b": 9.254, "c": 4.75}, "sites": [["Ba", "4c", 0, 0.3449, 0.25], ["Ni", "4a", 0, 0, 0], ["O", "8g", 0.2192, 0.0795, 0.25]], "relaxed_in": "r²SCAN", "starting_structure": "a calculated one from the Materials Project"}, "ground_state": {"method": "r²SCAN", "program": "our DFT code", "energy_above_hull_meV_per_atom": 0, "magnetic_order": "none"}, "notes_on_the_results": {"notes": ["As the Fermi level rises through the gap, the defect's charge goes from +1 to 0. (+1/0) lies 1.54 eV above the valence-band top and 3.03 eV below the conduction-band bottom. No negative state was found to be stable in the gap.", "Counting from the valence-band top, the study from r²SCAN's energies, in HSE06's gap of 2.7 eV, has (+1/0) at 1.29 eV; (0/−1) at 2.02 eV. That puts (+1/0) 1.39 eV and (0/−1) 0.66 eV below HSE06's conduction-band bottom.", "At a charge of +1, it has 2 Ni at 2.24 Å and 4 Ba at 2.90 to 3.01 Å, where O had 2 Ni at 1.88 Å and 4 Ba at 2.70 to 2.95 Å, and lies 0.4 Å off the site. At a charge of 0, with one unpaired electron and 82% of the atoms' spin on one Ni, it has 2 Ni at 2.50 Å, 4 Ba at 2.83 to 2.98 Å and 2 O at 2.89 to 3.04 Å, where O had 2 Ni at 1.88 Å, 1 O at 2.50 Å and 4 Ba at 2.70 to 2.95 Å, and lies 0.6 Å off the site.", "At a charge of 0, DD-RSH-CAM leaves a force of 1.2 eV/Å, net of any in the perfect cell, on an atom, so that state might gain up to some tenths of an eV by relaxing.", "The remaining notes are on the crystal's structure and ground state.", "At its size, the gap in r²SCAN is typically 20 to 40% too narrow, by our tests, and can be under half the real one."]}, "run_times": {"this_property": ["Our DFT code, r²SCAN DFPT permittivity and Born charges with their ground state (8 atoms, 216 k-points, further k-points of its own for the field's response): 30 s on 16 vCPUs (AMD EPYC).", "Our DFT code, RPA@r²SCAN dielectric matrix at one q-point with its ground state (8 atoms, 6 k-points, 1,126 empty bands, 150 eV screening cutoff): 16 s on 16 vCPUs (AMD EPYC).", "Our DFT code, DD-RSH-CAM single point (8 atoms, 126 k-points): 59 s on 16 vCPUs (AMD EPYC).", "Our DFT code, DD-RSH-CAM's screened stand-in single point with band energies, 2 runs (8 atoms, 126 k-points): 59 s (bands at 1 k-point) and 85 s (bands at 5 k-points) on 16 vCPUs (AMD EPYC).", "Our DFT code, r²SCAN single point (8 atoms, 72 k-points): 6 s on 4 vCPUs (AMD EPYC).", "Our DFT code, HSE06 single point with band energies (8 atoms, 126 k-points, bands at 5 k-points): 72 s on 16 vCPUs (AMD EPYC).", "Our DFT code, r²SCAN single point with band energies (8 atoms, 180 k-points, bands at 4 k-points): 7 s on 4 vCPUs (AMD EPYC).", "Our DFT code, r²SCAN DFPT Γ-point phonons, permittivity and Born charges with their ground state (8 atoms, 216 k-points, further k-points of its own for the field's response): 41 s on 16 vCPUs (AMD EPYC).", "Our DFT code, r²SCAN DFPT Γ-point phonons with their ground state (8 atoms, 756 k-points): 35 s on 16 vCPUs (AMD EPYC).", "pydefect, finite-size charge corrections, 11 runs: 2 to 3 s each on 4 vCPUs (AMD EPYC), summing to 26 s.", "Its runs, timed or not, include those on the perfect crystal, and the semilocal search for the defect's structures."]}}